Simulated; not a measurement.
{"formula": "PrGaO3", "space_group": "Pnma", "property": "electric field gradients and quadrupole couplings", "method": {"name": "r²SCAN", "program": "our DFT code", "known_error": "In our tests on 74 crystals, 83 quadrupole couplings of various elements lay typically 10% from the measured ones, and within 25% four times in five, though small ones can be far off."}, "notes": ["The gradients are for atoms at rest. Vzz is the tensor's principal value of largest size. A coupling is the size of eQVzz/h, for the isotope's tabulated quadrupole moment Q (Stone, IAEA, INDC(NDS)-0833, 2021). A site's number counts its element's sites in the structure's order.", "Any hyperfine field from the 4f moments of Pr is left out.", "The remaining notes are on the crystal's structure and ground state.", "Pr is calculated as trivalent, with its 4f electrons held in the core, so their moment and levels are left out. Its PAW file is pslibrary's, regenerated with an added f projector that was set by agreement with VASP.", "Pr's filled 4f level can really lie above the anions' bands, and narrow the gap greatly.", "The gap in r²SCAN is usually too narrow, unless a real 4f level lies inside it."], "caution": "The crystal's structure or ground state is in some doubt; see the notes after the results.", "values": {"sites": {"Pr": {"Vzz_1e21_V_per_m2": null}, "Ga": {"Vzz_1e21_V_per_m2": -0.58, "asymmetry": 0.44, "Vzz_axis": "at 19° to its shortest bond (to O)", "isotope": "69Ga", "quadrupole_coupling_size_MHz": 2.41, "highest_NQR_line_MHz": 1.24}, "O1": {"Vzz_1e21_V_per_m2": 5.59, "asymmetry": 0.2, "isotope": "17O", "quadrupole_coupling_size_MHz": 3.46, "highest_NQR_line_MHz": 1.03}, "O2": {"Vzz_1e21_V_per_m2": 5.45, "asymmetry": 0.28, "isotope": "17O", "quadrupole_coupling_size_MHz": 3.38, "highest_NQR_line_MHz": 0.997}}}, "structure": {"cell": {"a": 5.505, "b": 7.757, "c": 5.477}, "sites": [["Pr", "4c", 0.0358, 0.25, 0.4913], ["Ga", "4a", 0, 0, 0], ["O", "4c", 0.4863, 0.25, 0.5746], ["O", "8d", 0.2178, 0.5403, 0.7187]], "relaxed_in": "r²SCAN", "starting_structure": "a calculated one from the Materials Project"}, "ground_state": {"method": "r²SCAN", "program": "our DFT code", "energy_above_hull_meV_per_atom": 0, "magnetic_order_without_4f_moments": "none"}, "notes_on_the_results": {"notes": ["In 10²¹ V/m², Vzz comes out as −11.0 (asymmetry 0.26) at Pr. That isn't given as a value, since the 4f electrons are frozen as a round shell, which leaves out their own gradient.", "By Löwdin's projections, Ga's p orbital along the axis of Vzz holds 0.47 electrons, and the two across it 0.47 each on average. These counts move charge from anions to cations, so they compare only between sites with like neighbours, and to about 0.03 electron. In our tests an imbalance of under 0.2 electron followed the gradient poorly.", "The remaining notes are on the crystal's structure and ground state.", "Only estimates put some other structures of this formula higher, so one may still be lower. They rest partly on a stored DFT result in VASP's r²SCAN, shifted by a fit to the scale of our DFT code's r²SCAN, and partly on structures that a learned potential relaxed, and DFT didn't."]}, "run_times": {"this_property": ["Our DFT code, r²SCAN single point with electric field gradients (20 atoms, 180 k-points): 21 s on 4 vCPUs (AMD EPYC).", "Our DFT code, r²SCAN single point (20 atoms, 180 k-points): 29 s on 4 vCPUs (AMD EPYC).", "Together these used 3.3 vCPU-minutes."]}}